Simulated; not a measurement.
{"subject": "3C-SiC with Al on 3.12% of the C sites (1.5×10²¹ cm⁻³)", "series": ["Dopants on 3.12% of the C sites of 3C-SiC (1.5×10²¹ cm⁻³)", "Al on C in 3C-SiC"], "host": {"name": "3C-SiC", "space_group": "F-43m", "conventional_vectors_ang": {"a": [4.357, 0.0, 0.0], "b": [0.0, 0.0, 4.357], "c": [0.0, -4.357, 0.0]}, "about": "Its lattice was relaxed beforehand in our DFT code, with r²SCAN.", "conduction_edge_at": "X", "valence_edge_at": "Γ"}, "cell": {"about": "One neutral dopant in a periodic cell with the undoped lattice, so the dopants form an ordered array, all of them substitutional, with no pairs, clusters or compensating defects. It doesn't show whether so much can be dissolved, or how much of it would be active in a real sample. In particular, one neutral dopant can't form a negative DX centre by taking another's electron.", "formula": "Si32C31Al", "nearest_dopants_apart_ang": 8.7, "vectors_ang": [[8.713, 0.0, 0.0], [0.0, 8.713, 0.0], [0.0, 0.0, 8.713]]}, "structure": {"method": "r²SCAN in VASP 6.6.1 (our patched build), on a k-mesh of 3×3×3, through Γ, with our own optimiser. PBEsol first relaxed 6 starts with no symmetry in a cell of 64 atoms: the dopant on its site, with its neighbours moved out or in, with a bond broken in either of two ways, and shaken. r²SCAN then relaxed the lowest few there, each with the symmetry that it nearly had, and the best once more with no symmetry and a bond stretched. A form with less symmetry is taken only if it's lower by about 0.03 eV. In r²SCAN, a dopant whose valence differs from the replaced atom's began with a moment, and unless one is given lost it, or was lower without it. A hybrid's own relaxation, which wasn't run, might trap a carrier that this leaves free.", "site": "C site, beside 4 Si", "point_group": "-43m", "keeps_the_site's_symmetry": true, "dopant's_move_ang": 0.0, "bonds_ang": ["Si 2.199", "Si 2.199", "Si 2.199", "Si 2.199"], "moment_bohr_magnetons": 1.0, "the_replaced_atom's_bonds_ang": ["Si 1.887", "Si 1.887", "Si 1.887", "Si 1.887"], "atoms_near_the_dopant_ang": ["Al 0.000 0.000 0.000", "Si -1.270 -1.270 -1.270", "Si 1.270 1.270 -1.270", "Si 1.270 -1.270 1.270", "Si -1.270 1.270 1.270", "C 0.007 2.238 2.238", "C -0.007 2.238 -2.238", "C -0.007 -2.238 2.238", "C 0.007 -2.238 -2.238", "C 2.238 0.007 2.238", "C 2.238 -0.007 -2.238", "C 2.238 2.238 0.007", "C 2.238 -2.238 -0.007", "C -2.238 -0.007 2.238", "C -2.238 0.007 -2.238", "C -2.238 2.238 -0.007", "C -2.238 -2.238 0.007", "Si -1.093 1.093 -3.276", "Si -1.093 3.276 -1.093", "Si -1.093 -3.276 1.093", "Si -1.093 -1.093 3.276", "Si 1.093 1.093 3.276", "Si 1.093 3.276 1.093", "Si 1.093 -3.276 -1.093", "Si 1.093 -1.093 -3.276", "Si 3.276 1.093 1.093", "Si 3.276 -1.093 -1.093", "Si -3.276 1.093 -1.093", "Si -3.276 -1.093 1.093"]}, "lattice_strain": {"method": "r²SCAN in VASP 6.6.1 (our patched build): the doped cell's stress, less the undoped cell's and corrected for the plane waves' cutoff and the forces left on its atoms, over the host's stiffness. This is the strain that would free the cell, to first order, averaged over the dopant's orientations. It includes the free carriers' own effect. The bands below are at the undoped lattice, and the gap's further change is the undoped host's under this strain, in r²SCAN.", "known_error": "Against measured lattices, for 17 dopants in Si, Ge, diamond, GaAs, GaSb and two oxides, the median error in the strain over the dopants' density was 0.25 Å³, or 9%, with every sign right, which passed our check. In those oxides, Nb's in SrTiO₃ was 1% too large, and Sn's in In₂O₃ 37% too small. It has no layered host.", "mean_linear_strain_percent": 0.939, "linear_strain_over_the_dopants'_density_ang3": 6.21, "gap's_further_change_eV": 0.018}, "bands": {"method": "Each method is a self-consistent run in VASP 6.6.1 (our patched build) on the structure above, with a Gaussian smearing of 0.08 eV and no spin–orbit coupling. Our own script unfolds its orbitals by projecting them on the host's Bloch states. A doped cell's band edge is where most of the weight of the host's edge state has gone, so the dopant's own states may lie in the gap beyond it. Where the dopant splits degenerate states, an edge or valley is the mean of those that fold onto one k-point of the cell. Changes are from the same cell with no dopant, and an edge's own shift is against the mean potential at the cores of the host's atoms beyond the dopant's neighbours. A share on an atom is that of the weight within all the atoms' spheres. Carriers count as free where over half of their orbital (or 35%, if that gives a whole number of them) lies on the host's few states nearest the edge, or nearly all on its nearest dozen, and the edge itself holds some. Two filled orbitals that share one such state evenly count as one. The plane waves reach 430 eV, with the PAW files Al_GW, C_GW and Si_GW. Levels are from the doped cell's valence edge, and their ranges are over the k-points that were run. The dopant's own are the states with over a quarter of their weight on it, within the energies that were looked at. For these levels, an edge that isn't well defined is taken as the undoped cell's, aligned by the potential at the cores, or, in a cell with no free carriers or partly filled band, as its lowest empty level, if that is higher.", "known_error": "Which of a dopant's carriers are bound, and its own levels, weren't checked against measurements, and one dopant in a cell can't be a mixture of charge states. Mo on 6.25% of In₂O₃'s In sites has no free electrons here in HSE06, though measured Mo-doped films have 2 to 5×10²⁰ cm⁻³. In our tests on F in ZnO and Al in Si, a cutoff of 620 eV with finer grids moved the meta-GGAs' change of gap, Fermi level and mass by at most 1%. For Al in 54 atoms of Si, a finer k-mesh moved HSE06's by 3%, 1% and under 1%. The array's shape matters. For 147 dopants in two shapes of cell, scaled to one concentration, r²SCAN's change of gap differed by a median of 0.012 eV (28% of it), and for one in ten by over 0.04 eV, or more than its own size.", "HSE06, a screened hybrid": {"k_mesh": "2×2×2, shifted off Γ", "spin": "It was started with a moment, and the array's moments are all parallel. An edge's level is the two spins' mean.", "outcome": "It gives no free carriers to the host's bands. The Fermi level lies in a partly filled band of the dopant's own making.", "moment_bohr_magnetons": {"cell": 1.0, "in_the_dopant's_sphere": 0.14, "in_its_neighbours'": 0.2}, "undoped_gap_eV": 2.223, "conduction_edge": {"shift_eV": 0.029, "weight_kept_percent": 96, "on_the_dopant_percent": 2.8, "split_in_the_minority_spin_between": [{"shift_eV": -0.085, "weight_percent": 30}, {"shift_eV": 0.092, "weight_percent": 66}], "minority_spin_over_majority_eV": 0.017}, "valence_edge": {"note": "It isn't well defined, since the dopant spreads its weight over levels that lie well apart.", "split_in_the_majority_spin_between": [{"shift_eV": -0.306, "weight_percent": 74}, {"shift_eV": 1.223, "weight_percent": 22}]}, "valence_band_at_the_level_that_one_hole_for_each_dopant_would_reach": {"slope_over_the_undoped_band's": 0.94, "at_each_pair_of_k_points": [0.97, 0.99, 0.93, 0.89], "with_only_the_seven_nearest_put_down_to_the_array": 0.9, "with_the_array's_own_slowing": 0.79, "weight_kept_percent": 67, "on_the_dopant_percent": 0.6, "mostly_in_its_shell": "p", "on_the_replaced_atom_when_undoped_percent": 2.3}, "impurity_bands_in_the_gap": [{"spin": "majority", "range_at_its_few_k_points_eV": [0.55, 1.22], "on_the_dopant_percent": 21, "on_its_neighbours_percent": 33, "can_hold_electrons": 1}, {"spin": "majority", "range_at_its_few_k_points_eV": [0.94, 1.22], "on_the_dopant_percent": 19, "on_its_neighbours_percent": 29, "can_hold_electrons": 2}, {"spin": "minority", "range_at_its_few_k_points_eV": [1.1, 1.76], "on_the_dopant_percent": 22, "on_its_neighbours_percent": 34, "can_hold_electrons": 1}, {"spin": "minority", "range_at_its_few_k_points_eV": [1.47, 1.76], "on_the_dopant_percent": 20, "on_its_neighbours_percent": 31, "can_hold_electrons": 2}], "energies_looked_at_eV": [-1.3, 5.8], "notes": ["Its k-mesh is too coarse to give a wide band's mean level or filling, and may part one such band into several entries."]}, "r²SCAN, a meta-GGA": {"k_mesh": "6×6×6, shifted off Γ", "spin": "It was started with a moment, and the array's moments are all parallel. An edge's level is the two spins' mean.", "outcome": "It gives no free carriers to the host's bands. The Fermi level lies in a partly filled band of the dopant's own making.", "moment_bohr_magnetons": {"cell": 1.0, "in_the_dopant's_sphere": 0.14, "in_its_neighbours'": 0.19}, "undoped_gap_eV": 1.72, "conduction_edge": {"shift_eV": 0.034, "weight_kept_percent": 95, "on_the_dopant_percent": 2.7, "split_in_the_minority_spin_between": [{"shift_eV": -0.075, "weight_percent": 29}, {"shift_eV": 0.1, "weight_percent": 66}], "minority_spin_over_majority_eV": 0.024}, "valence_edge": {"note": "It isn't well defined, since the dopant spreads its weight over levels that lie well apart.", "split_in_the_majority_spin_between": [{"shift_eV": -0.295, "weight_percent": 74}, {"shift_eV": 1.183, "weight_percent": 22}]}, "valence_band_at_the_level_that_one_hole_for_each_dopant_would_reach": {"slope_over_the_undoped_band's": 0.93, "at_each_pair_of_k_points": [0.97, 0.99, 0.93, 0.88], "with_only_the_seven_nearest_put_down_to_the_array": 0.9, "with_the_array's_own_slowing": 0.78, "weight_kept_percent": 66, "on_the_dopant_percent": 0.7, "mostly_in_its_shell": "p", "on_the_replaced_atom_when_undoped_percent": 2.3}, "impurity_bands_in_the_gap": [{"spin": "majority", "mean_eV": 0.7, "range_eV": [0.53, 1.18], "filled_percent": 100, "on_the_dopant_percent": 20, "on_its_neighbours_percent": 32, "can_hold_electrons": 1}, {"spin": "minority", "mean_eV": 1.0, "range_eV": [0.86, 1.49], "filled_percent": 96, "on_the_dopant_percent": 20, "on_its_neighbours_percent": 33, "can_hold_electrons": 1}, {"spin": "majority", "mean_eV": 1.01, "range_eV": [0.91, 1.18], "filled_percent": 100, "on_the_dopant_percent": 19, "on_its_neighbours_percent": 28, "can_hold_electrons": 2}, {"spin": "minority", "mean_eV": 1.31, "range_eV": [1.21, 1.49], "filled_percent": 52, "on_the_dopant_percent": 20, "on_its_neighbours_percent": 30, "can_hold_electrons": 2}], "energies_looked_at_eV": [-1.3, 5.3]}, "TASK, a meta-GGA made for band gaps": {"k_mesh": "6×6×6, shifted off Γ", "spin": "It was started with a moment, and the array's moments are all parallel. An edge's level is the two spins' mean.", "outcome": "It gives no free carriers to the host's bands. The Fermi level lies in a partly filled band of the dopant's own making.", "moment_bohr_magnetons": {"cell": 1.0, "in_the_dopant's_sphere": 0.15, "in_its_neighbours'": 0.2}, "undoped_gap_eV": 1.99, "conduction_edge": {"shift_eV": 0.025, "weight_kept_percent": 95, "on_the_dopant_percent": 2.8, "split_in_the_minority_spin_between": [{"shift_eV": -0.098, "weight_percent": 29}, {"shift_eV": 0.1, "weight_percent": 66}], "minority_spin_over_majority_eV": 0.029}, "valence_edge": {"note": "It isn't well defined, since the dopant spreads its weight over levels that lie well apart.", "split_in_the_majority_spin_between": [{"shift_eV": -0.308, "weight_percent": 74}, {"shift_eV": 1.272, "weight_percent": 22}]}, "valence_band_at_the_level_that_one_hole_for_each_dopant_would_reach": {"slope_over_the_undoped_band's": 0.93, "at_each_pair_of_k_points": [0.97, 0.99, 0.92, 0.87], "with_only_the_seven_nearest_put_down_to_the_array": 0.89, "with_the_array's_own_slowing": 0.77, "weight_kept_percent": 66, "on_the_dopant_percent": 0.7, "mostly_in_its_shell": "p", "on_the_replaced_atom_when_undoped_percent": 2.3}, "impurity_bands_in_the_gap": [{"spin": "majority", "mean_eV": 0.77, "range_eV": [0.6, 1.27], "filled_percent": 100, "on_the_dopant_percent": 20, "on_its_neighbours_percent": 31, "can_hold_electrons": 1}, {"spin": "majority", "mean_eV": 1.1, "range_eV": [0.99, 1.27], "filled_percent": 100, "on_the_dopant_percent": 19, "on_its_neighbours_percent": 28, "can_hold_electrons": 2}, {"spin": "minority", "mean_eV": 1.11, "range_eV": [0.96, 1.61], "filled_percent": 96, "on_the_dopant_percent": 20, "on_its_neighbours_percent": 33, "can_hold_electrons": 1}, {"spin": "minority", "mean_eV": 1.43, "range_eV": [1.32, 1.61], "filled_percent": 52, "on_the_dopant_percent": 20, "on_its_neighbours_percent": 30, "can_hold_electrons": 2}], "energies_looked_at_eV": [-1.2, 5.5]}, "LAK, a meta-GGA made for gaps and bonding": {"k_mesh": "6×6×6, shifted off Γ", "spin": "It was started with a moment, and the array's moments are all parallel. An edge's level is the two spins' mean.", "outcome": "It gives no free carriers to the host's bands. The Fermi level lies in a partly filled band of the dopant's own making.", "moment_bohr_magnetons": {"cell": 1.0, "in_the_dopant's_sphere": 0.15, "in_its_neighbours'": 0.2}, "undoped_gap_eV": 2.134, "conduction_edge": {"shift_eV": -0.002, "weight_kept_percent": 96, "on_the_dopant_percent": 2.7, "split_in_the_minority_spin_between": [{"shift_eV": -0.164, "weight_percent": 30}, {"shift_eV": 0.087, "weight_percent": 66}], "minority_spin_over_majority_eV": 0.022}, "valence_edge": {"note": "It isn't well defined, since the dopant spreads its weight over levels that lie well apart.", "split_in_the_majority_spin_between": [{"shift_eV": -0.295, "weight_percent": 74}, {"shift_eV": 1.228, "weight_percent": 22}]}, "valence_band_at_the_level_that_one_hole_for_each_dopant_would_reach": {"slope_over_the_undoped_band's": 0.93, "at_each_pair_of_k_points": [0.96, 0.98, 0.92, 0.88], "with_only_the_seven_nearest_put_down_to_the_array": 0.89, "with_the_array's_own_slowing": 0.77, "weight_kept_percent": 66, "on_the_dopant_percent": 0.7, "mostly_in_its_shell": "p", "on_the_replaced_atom_when_undoped_percent": 2.3}, "impurity_bands_in_the_gap": [{"spin": "majority", "mean_eV": 0.76, "range_eV": [0.6, 1.23], "filled_percent": 100, "on_the_dopant_percent": 21, "on_its_neighbours_percent": 32, "can_hold_electrons": 1}, {"spin": "majority", "mean_eV": 1.07, "range_eV": [0.97, 1.23], "filled_percent": 100, "on_the_dopant_percent": 20, "on_its_neighbours_percent": 29, "can_hold_electrons": 2}, {"spin": "minority", "mean_eV": 1.09, "range_eV": [0.94, 1.56], "filled_percent": 96, "on_the_dopant_percent": 21, "on_its_neighbours_percent": 33, "can_hold_electrons": 1}, {"spin": "minority", "mean_eV": 1.39, "range_eV": [1.29, 1.56], "filled_percent": 52, "on_the_dopant_percent": 20, "on_its_neighbours_percent": 31, "can_hold_electrons": 2}], "energies_looked_at_eV": [-1.3, 5.6]}, "agreement": "The methods agree on the number of free carriers."}, "run_times": ["PBEsol relaxation of a doped cell in VASP, 6 runs (64 atoms): 155 to 382 s each on 8 vCPUs (AMD EPYC, Intel Xeon).", "r²SCAN relaxation of a doped cell in VASP (64 atoms): 971 s on 16 vCPUs (AMD EPYC).", "r²SCAN relaxation of a doped cell in VASP, 2 runs (64 atoms): 845 to 2,382 s each on 32 vCPUs (AMD EPYC).", "r²SCAN stress of the doped cell in VASP (64 atoms): 737 s on 16 vCPUs (AMD EPYC).", "r²SCAN stress of the undoped cell in VASP (64 atoms): 583 s on 8 vCPUs (AMD EPYC).", "r²SCAN bands of the doped cell in VASP (64 atoms): 647 s on 32 vCPUs (AMD EPYC).", "r²SCAN bands of the undoped cell in VASP (64 atoms): 522 s on 16 vCPUs (AMD EPYC).", "TASK bands of the doped cell in VASP (64 atoms): 437 s on 32 vCPUs (AMD EPYC).", "TASK bands of the undoped cell in VASP (64 atoms): 516 s on 16 vCPUs (AMD EPYC).", "LAK bands of the doped cell in VASP (64 atoms): 500 s on 32 vCPUs (AMD EPYC).", "LAK bands of the undoped cell in VASP (64 atoms): 555 s on 16 vCPUs (AMD EPYC).", "HSE06 bands of the doped cell in VASP (64 atoms): 2,722 s on 32 vCPUs (AMD EPYC).", "HSE06 bands of the undoped cell in VASP (64 atoms): 884 s on 32 vCPUs (AMD EPYC)."]}